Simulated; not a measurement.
{"subject": "Segregation of Ta to the coincidence interface of Cu(111) with Ta-terminated trigonal Ta2N(0001)", "series": ["Guests at the coincidence interface of Cu(111) with Ta-terminated trigonal Ta2N(0001), in which the guest changes", "Ta at the interfaces of Cu (fcc), in which the other material or the faces that meet changes"], "method": "Plane-wave PAW r²SCAN, at a cutoff of 510 eV, with no spin–orbit coupling, zero-point energy or entropy. The periodic cell has 145 sites and one guest for every 0.72 nm² of the interface, 9.1 Å from its images. Its size is fixed, and its second interface, whose atoms are held, is 14.7 Å away across the Cu. The learned potential PET-MAD proposed forms at the interface from 25 starts. r²SCAN relaxed 7 of those forms, mostly the likeliest to be lowest. The perfect crystal, in a cell of 108 sites, was searched likewise. The starts had the guest both on sites and in holes, and an atom that it replaces goes to the perfect crystal. A guest beside a vacancy wasn't tried, and a large one may lie lower there. Nor was it tried on the sites of the Ta2N or inside that, where it may lie lower. Relaxations ran to 0.015 eV/Å, looser than the program's default, on 6 k-points with a Gaussian smearing of 0.25 eV. Each energy is a single point on 34 k-points, at a smearing of 0.15 eV, with a search for lower electronic states, extrapolated to no smearing. In those the program solves a few k-points and interpolates to the rest, which isn't its default, and the search's trials take a coarser mesh. The other cells' meshes are about as dense. The other methods are such single points on r²SCAN's lowest structures, scaled to their own volume of Cu: PBEsol (480 eV, lengths × 0.9964) and RPBE (480 eV, lengths × 1.0269). Neighbours are an element's atoms up to 1.25 times as far as its nearest. A segregation energy is a form's energy less that of the guest's lowest form in the perfect crystal, so a negative one means that the interface binds it. Whether the guest would dissolve or precipitate isn't tested.", "known_errors": "In our tests on 6 cases at interfaces, twice the area moved the lowest segregation energy by 0.04 eV on average (8% of the mean size, and at most 0.11 eV), and the change in the work of separation by 0.07 eV on average (8% of the mean size, and at most 0.18 eV). Harder searches on other potentials found a form over 0.05 eV lower, in the bulk or at the interface, in none of 20 random cases, and on the faces in 4 of 20. None of those tests had a compound wire or SiO2. ", "lab_check": "Too few measurements could be compared to pass or fail our segregation energies at interfaces. Against the only one, a loosely measured enthalpy at Al's interface with Al₂O₃, r²SCAN bound the guest too weakly, by 57% of the measured size.", "clean_interface": {"method": "r²SCAN", "surface_cells_of_wire_and_partner": [13, 9], "angle_between_their_shortest_lattice_vectors_deg": 13.9, "wire_strain_percent": 0, "partner_principal_strains_percent": [-1.2, -1.2], "wire_thickness_A": 14.7, "partner_thickness_A": 9.8, "wire_atoms_in_a_full_layer": 13, "wire_atoms_added_at_the_interface": 0, "wires_outer_layers": [{"atoms": 13, "spacing_from_the_partners_first_layer_A": 2.23}], "pairs_across_the_interface": {"Cu-N": {"shortest_A": 3.5}, "Cu-Ta": {"shortest_A": 2.48, "within_3.62_A": {"pairs_per_nm2": 51.4, "mean_A": 2.85}}}, "work_of_separation_J_m2": 3.96, "work_of_parting_one_layer_within_the_wire_J_m2": 2.92, "found_by": "learned potentials' searches over translations and the number of the wire's atoms, with the lowest forms relaxed in r²SCAN. The orientation and termination were chosen, and the interface was kept sharp."}, "in_the_perfect_crystal": [{"form": "in place of Cu", "r²SCAN": {"site_without_the_guest": {"neighbours": "12 Cu at a mean 2.53 Å", "Voronoi_volume_A3": 11.4}, "guest_to_neighbours_A": {"Cu": [2.59, 2.59, 2.59, 2.59, 2.59, 2.59, 2.59, 2.59, 2.59, 2.59, 2.59, 2.59]}, "guest_Voronoi_volume_A3": 12.3, "largest_move_of_the_host_A": 0.06, "guest_Bader_charge_e": 1.17}}], "at_the_interface": [{"form": "in place of Cu, 1.1 Å from the plane", "such_places_per_nm2": 4.17, "r²SCAN": {"site_without_the_guest": {"neighbours": "8 Cu at a mean 2.52 Å and 3 Ta at a mean 2.82 Å", "Voronoi_volume_A3": 12.5}, "guest_to_neighbours_A": {"Cu": [2.49, 2.55, 2.58, 2.61, 2.61, 2.63, 2.63, 2.68, 2.83], "Ta": [2.77, 2.82, 3.07]}, "guest_Voronoi_volume_A3": 13.6, "largest_move_of_the_host_A": 0.21, "guest_Bader_charge_e": 0.74, "segregation_energy_eV": -0.71}}, {"form": "in place of Cu, 1.1 Å from the plane (the roomiest site)", "such_places_per_nm2": 4.17, "r²SCAN": {"site_without_the_guest": {"neighbours": "9 Cu at a mean 2.56 Å and 2 Ta at a mean 2.74 Å", "Voronoi_volume_A3": 12.6}, "guest_to_neighbours_A": {"Cu": [2.53, 2.54, 2.56, 2.56, 2.58, 2.59, 2.61, 2.73, 2.88], "Ta": [2.66, 2.96, 3.2]}, "guest_Voronoi_volume_A3": 13.6, "largest_move_of_the_host_A": 0.21, "guest_Bader_charge_e": 0.83, "segregation_energy_eV": -0.71}}, {"form": "in place of Cu, 1.1 Å from the plane", "such_places_per_nm2": 4.17, "r²SCAN": {"site_without_the_guest": {"neighbours": "9 Cu at a mean 2.57 Å and 2 Ta at a mean 2.71 Å", "Voronoi_volume_A3": 12.6}, "guest_to_neighbours_A": {"Cu": [2.51, 2.53, 2.56, 2.56, 2.59, 2.6, 2.66, 2.75, 2.83], "Ta": [2.65, 2.95]}, "guest_Voronoi_volume_A3": 13.7, "largest_move_of_the_host_A": 0.21, "guest_Bader_charge_e": 0.84, "segregation_energy_eV": -0.6}}, {"form": "in place of Cu, 1.0 Å from the plane", "such_places_per_nm2": 4.17, "r²SCAN": {"site_without_the_guest": {"neighbours": "8 Cu at a mean 2.52 Å and 3 Ta at a mean 2.79 Å", "Voronoi_volume_A3": 12.6}, "guest_to_neighbours_A": {"Cu": [2.53, 2.54, 2.57, 2.61, 2.62, 2.62, 2.64, 2.66, 2.8], "Ta": [2.77, 2.79, 3.22]}, "guest_Voronoi_volume_A3": 13.7, "largest_move_of_the_host_A": 0.36, "guest_Bader_charge_e": 0.81, "segregation_energy_eV": -0.54}}, {"form": "in place of Cu, 3.1 Å from the plane", "such_places_per_nm2": 1.39, "r²SCAN": {"site_without_the_guest": {"neighbours": "12 Cu at a mean 2.55 Å", "Voronoi_volume_A3": 11.8}, "guest_to_neighbours_A": {"Cu": [2.58, 2.58, 2.58, 2.61, 2.61, 2.61, 2.62, 2.62, 2.62, 2.63, 2.63, 2.63]}, "guest_Voronoi_volume_A3": 12.5, "largest_move_of_the_host_A": 0.07, "guest_Bader_charge_e": 1.18, "segregation_energy_eV": -0.39}}, {"form": "in place of Cu, 3.2 Å from the plane", "such_places_per_nm2": 4.17, "r²SCAN": {"site_without_the_guest": {"neighbours": "12 Cu at a mean 2.53 Å", "Voronoi_volume_A3": 11.4}, "guest_to_neighbours_A": {"Cu": [2.54, 2.56, 2.56, 2.57, 2.58, 2.58, 2.59, 2.61, 2.62, 2.62, 2.62, 2.66]}, "guest_Voronoi_volume_A3": 12.3, "largest_move_of_the_host_A": 0.1, "guest_Bader_charge_e": 1.15, "segregation_energy_eV": -0.29}}, {"form": "in place of Cu, 1.2 Å from the plane (the tightest site)", "such_places_per_nm2": 1.39, "r²SCAN": {"site_without_the_guest": {"neighbours": "9 Cu at a mean 2.44 Å and 1 Ta at a mean 2.48 Å", "Voronoi_volume_A3": 11.2}, "guest_off_that_site_A": 1.02, "guest_to_neighbours_A": {"Cu": [2.52, 2.55, 2.55, 2.55, 2.57, 2.59, 2.6, 2.8, 2.85, 3.09], "Ta": [2.63, 3.06]}, "guest_Voronoi_volume_A3": 13.6, "largest_move_of_the_host_A": 1.05, "guest_Bader_charge_e": 0.88, "segregation_energy_eV": -0.27}}], "lowest_form": {"segregation_energy_eV": {"r²SCAN": -0.71, "PBEsol": -0.6, "RPBE": -0.76}, "agreement": "The methods agree on the sign. In r²SCAN, PBEsol and RPBE the interface binds the guest. They span 0.16 eV, or 21% of the largest."}, "cohesion": {"method": "The cell is parted between its two materials by 13 Å of vacuum, with a dipole correction, and relaxed. The change in the work of separation is the guest's energy on the faces less that in its lowest form at the interface (Rice and Wang's measure), so a positive one strengthens it and a negative one embrittles it. This is ideal brittle parting, with no plasticity, and it matters only as far as the guest gathers there. r²SCAN relaxed 3 of the potential's forms on the faces. The two materials stay joined at the cell's second interface.", "lab_check": "This sort missed its lab check, of the sign of a guest's effect on adhesion. With the guest in the lowest form that counted on either face, r²SCAN (in some cases r²SCAN+rVV10) had the right sign in 12 of 13 cases where it lowers a measured adhesion, and in 6 of 11 where it raises one (3 of 11 before we found values on oxides' faces unsound, and stopped counting them). With the guest kept on the wire's face those were 9 of 13 and 9 of 11. Most of the measurements are loose, and a bare face can be far more reactive than a real one.", "doubts": ["Some of these results are doubtful; see the notes after them."], "with_the_guest_on_the_face_of_the_wire": {"form": "in place of Cu, 1.9 Å beneath the outermost plane of the face of Cu", "r²SCAN": {"site_without_the_guest": {"neighbours": "12 Cu at a mean 2.52 Å", "Voronoi_volume_A3": 11.3}, "guest_to_neighbours_A": {"Cu": [2.55, 2.55, 2.55, 2.58, 2.58, 2.58, 2.58, 2.58, 2.58, 2.66, 2.66, 2.67]}, "guest_Voronoi_volume_A3": 12.3, "largest_move_of_the_host_A": 0.2, "guest_Bader_charge_e": 1.2, "change_in_work_function_eV": -0.04, "segregation_energy_eV": -0.26}, "change_in_work_of_separation_eV_per_guest": {"r²SCAN": 0.46, "PBEsol": 0.35, "RPBE": 0.53}, "at_this_coverage": {"r²SCAN": {"J_m2": 0.1, "percent_of_the_clean_work": 2.6}}, "agreement": "The methods agree on the sign. In r²SCAN, PBEsol and RPBE it raises the work of separation of the interface. They span 0.18 eV, or 34% of the largest."}, "with_the_guest_on_the_face_of_the_other_material": {"form": "added, 2.0 Å beyond the outermost plane of the face of Ta2N", "r²SCAN": {"guest_to_neighbours_A": {"Ta": [2.65, 2.65, 2.66]}, "largest_move_of_the_host_A": 0.05, "guest_Bader_charge_e": -0.14, "change_in_work_function_eV": -1.06, "segregation_energy_eV": 0.26}, "change_in_work_of_separation_eV_per_guest": {"r²SCAN": 0.97, "PBEsol": 1.08}, "at_this_coverage": {"r²SCAN": {"J_m2": 0.22, "percent_of_the_clean_work": 5.5}}}, "notes_on_the_results": {"doubts": ["The clean Cu parts more easily within itself, so this isn't where the joint would break, and its own atoms may also gain by staying on the other face."]}}, "structure": {"about": "The lowest form at the interface, relaxed in r²SCAN, in Å, from the guest outwards. The interface is normal to z.", "cell": [[8.849, 2.19, 0.0], [-6.321, 6.569, 0.0], [0.0, 0.0, 24.458]], "atoms": "Ta 0.00 0.00 0.00; Cu 1.08 -2.24 0.05; Cu -2.55 -0.17 -0.08; Cu 2.56 0.37 -0.05; Cu 1.16 0.84 -2.18; Cu -0.16 -1.48 -2.15; Cu -1.47 2.18 0.04; Cu 1.11 2.39 0.05; Cu -1.39 0.78 -2.15; Ta -0.13 1.52 2.31; Ta -0.97 -1.39 2.25; Cu -1.48 -2.41 -0.04; Ta 1.98 -0.72 2.23; Cu 2.33 -1.35 -2.09; Cu -0.15 2.93 -2.10; Cu -2.61 -1.44 -2.24; N -1.40 0.29 3.56; Ta -3.09 0.79 2.24; Cu 3.47 -1.91 -0.01; N 1.57 0.99 3.54; N 0.72 -1.90 3.56; Ta 2.80 2.25 2.24; Cu 1.13 -3.62 -2.05; Cu 2.44 2.95 -2.07; Cu 3.68 0.82 -2.24; Cu 1.13 -0.69 -4.20; Ta 1.15 -3.62 2.29; Cu -3.83 2.29 0.07; Cu -0.13 1.50 -4.21; Cu -3.85 0.81 -2.14; Cu -1.42 -3.70 -2.11; Cu -1.37 -0.68 -4.23; Cu -2.66 3.01 -2.06; Ta 0.30 -0.20 4.83; N -0.55 3.26 3.57; Cu -4.93 0.14 -0.05; N -2.27 -2.63 3.53; Cu 4.95 0.04 -0.36; Cu -0.13 -2.91 -4.19; Cu 2.41 1.52 -4.24; Cu -2.66 1.53 -4.20; N 3.69 -1.16 3.53; Ta 4.92 0.04 2.15; Ta 4.10 -2.90 2.26; Ta -1.81 2.00 4.83; Cu 4.89 -1.44 -2.23; N -3.49 2.48 3.57; Ta -2.66 -0.93 4.82; Cu 2.40 -2.87 -4.15; N -4.34 -0.46 3.52; Cu 3.65 -0.69 -4.21; Ta 1.14 2.72 4.82; Cu 1.14 3.67 -4.17; Cu -1.39 3.67 -4.20; Cu -2.64 -2.90 -4.22; Ta -0.55 -3.11 4.82; Cu -3.90 -0.67 -4.23; Ta 3.25 0.53 4.81; Ta 2.41 -2.38 4.83; Cu -0.12 0.04 -6.26; Cu 5.89 -2.20 -0.03; Cu 2.41 0.03 -6.26; Cu 1.15 -2.16 -6.26; Cu 1.14 2.24 -6.26; Cu -6.41 2.15 0.08; Cu -1.38 -2.15 -6.26; Cu -1.39 2.23 -6.25; Cu -2.65 0.05 -6.26; Cu -5.18 1.50 -4.16; Ta -4.76 1.26 4.82; Ta -0.12 1.50 7.19; Ta -0.97 -1.42 7.17; Ta 5.35 -1.64 4.82; Ta 1.99 -0.68 7.18; Cu 3.66 -2.16 -6.25; N -6.44 1.74 3.57; Ta 7.07 -2.13 2.25; Cu -3.93 2.23 -6.26; Ta -3.07 0.77 7.18; Cu 4.93 0.04 -6.25; Ta 2.82 2.23 7.17; Ta 1.14 -3.61 7.16; Cu -5.17 0.05 -6.27; Cu 1.16 0.76 -8.28; Cu -1.40 0.77 -8.28; Cu -0.13 -1.44 -8.32; N -1.36 0.28 8.47; N 0.72 -1.90 8.43; N 1.55 1.03 8.47; Ta 4.93 0.04 7.17; Ta 4.10 -2.88 7.18; Cu 2.41 -1.41 -8.33; Cu -0.12 2.98 -8.28; Cu -2.66 -1.43 -8.30; Cu 6.20 -2.15 -6.25; N -0.55 3.19 8.47; Cu 3.69 0.77 -8.30; N -2.23 -2.64 8.44; Cu 2.42 2.96 -8.32; Cu 1.14 -3.61 -8.37; Cu -1.39 -3.61 -8.33; Cu -2.66 2.98 -8.31; Cu -3.91 0.77 -8.34; Cu -6.44 2.23 -6.26; N 3.66 -1.17 8.44; N -3.49 2.48 8.43; N -4.33 -0.44 8.44; Cu 4.93 -1.40 -8.30; Ta 0.35 -0.23 9.79; Ta -2.65 -0.94 9.73; Ta -1.86 1.96 9.79; Ta 1.15 2.78 9.79; Ta -0.53 -3.12 9.74; Ta 3.26 0.53 9.73; Ta 7.04 -2.15 7.17; Ta 2.40 -2.40 9.74; Cu -0.12 1.50 -10.24; Cu -1.45 -0.70 -10.32; Cu 1.08 -0.70 -10.36; Cu 2.46 1.45 -10.32; N -6.44 1.74 8.43; Cu -2.63 1.57 -10.37; Cu -0.16 -2.92 -10.45; Ta -4.76 1.27 9.74; Cu 1.18 3.64 -10.37; Cu 3.67 -0.67 -10.41; Cu 2.39 -2.82 -10.44; Cu -2.66 -2.88 -10.40; Cu -3.90 -0.69 -10.41; Ta 5.35 -1.65 9.73; Cu -5.12 1.49 -10.44; Cu 4.95 -2.81 -10.32; Cu 0.94 -2.16 11.92; Cu -0.35 0.11 12.17; Cu 2.28 -0.16 12.00; Cu -1.50 -2.04 11.95; Cu -2.76 0.26 12.00; Cu 1.20 1.99 12.17; Cu -1.21 2.40 12.17; Cu 3.82 -2.10 11.95; Cu -3.83 2.41 11.92; Cu 4.94 0.04 11.91; Cu -5.21 -0.11 11.95; Cu -6.33 2.06 11.92; Cu 6.44 -2.16 12.00"}, "run_times": ["relaxations with the learned potential PET-MAD, which propose the guest's sites, 3 runs (108 to 145 atoms): 130 to 321 s each on 16 vCPUs (AMD EPYC, Intel Xeon).", "r²SCAN relaxation, 4 runs (108 to 109 atoms): 95 to 275 s each on 8 vCPUs (AMD EPYC).", "r²SCAN single point, with a search for lower electronic states, in the DFT code, 2 runs (108 to 145 atoms): 36 to 105 s each on one H200.", "r²SCAN single point, with a search for lower electronic states, in the DFT code, 2 runs (108 to 145 atoms): 426 to 1,679 s each on 16 vCPUs (AMD EPYC).", "PBEsol stresses of the perfect crystal, for its lattice, in the DFT code (1 atoms): 4 s on 16 vCPUs (AMD EPYC).", "PBEsol single point, with a search for lower electronic states, in the DFT code, 2 runs (108 to 145 atoms): 577 to 1,084 s each on 16 vCPUs (AMD EPYC, Intel Xeon).", "PBEsol single point, with a search for lower electronic states, in the DFT code, 2 runs (108 to 145 atoms): 22 to 41 s each on one H200.", "RPBE stresses of the perfect crystal, for its lattice, in the DFT code (1 atoms): 5 s on 16 vCPUs (AMD EPYC).", "RPBE single point, with a search for lower electronic states, in the DFT code, 2 runs (108 to 145 atoms): 306 to 978 s each on 16 vCPUs (AMD EPYC).", "RPBE single point, with a search for lower electronic states, in the DFT code, 5 runs (108 to 146 atoms): 30 to 58 s each on one H100.", "r²SCAN relaxation, in which at least one calculation stopped for want of memory: 472 s on 8 vCPUs (AMD EPYC).", "r²SCAN relaxation, 2 runs (145 atoms): 14 to 30 s each on one H200.", "r²SCAN relaxation, 7 runs (145 atoms): 512 to 3,113 s each on 16 vCPUs (AMD EPYC, AMD EPYC 9755, Intel Xeon, Intel Xeon 6975P-C).", "r²SCAN relaxation, in which at least one calculation stopped for want of memory, 2 runs: 1,193 to 1,713 s each on 16 vCPUs (AMD EPYC 9755, Intel Xeon).", "r²SCAN relaxation, 2 runs (145 atoms): 518 to 587 s each on 32 vCPUs (AMD EPYC).", "r²SCAN single point, with a search for lower electronic states, in the DFT code, 10 runs (145 to 146 atoms): 41 to 83 s each on one H100.", "PBEsol single point, with a search for lower electronic states, in the DFT code, 4 runs (145 to 146 atoms): 39 to 53 s each on one H100.", "r²SCAN relaxation, 4 runs (145 to 146 atoms): 21 to 77 s each on one H100.", "RPBE single point, with a search for lower electronic states, in the DFT code (145 atoms): 56 s on one H200."]}